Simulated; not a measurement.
{"title": "Dissociative adsorption, on bare Cu(111): EtSH dissociates at a bond to H", "sort": "dissociative adsorption", "process": "Steps of this sort occur in an inhibitor's adsorption for area-selective deposition. These molecules and this surface are one of many combinations that were calculated for comparison, and need not be a working process.", "equation": "EtSH → SEt* + H*", "notation": "A star marks what is bound to the surface.", "surface": "bare Cu(111)", "molecules": ["EtSH, ethanethiol"], "series": [{"series": "on several surfaces: EtSH dissociates at a bond to H", "what_changes": "the surface", "here": "bare Cu(111)"}, {"series": "on bare Cu(111): HY dissociates at a bond to H", "what_changes": "the molecule HY", "here": "EtSH"}], "method": {"slab": "The slab was cut from the bulk crystal, with 4 atomic layers. The lowest 2 are held at the bulk's places. The cell has r²SCAN+rVV10's own lattice constants. For this record DFT relaxed all but the 32 held atoms of the slab's 64 (Cu₆₄), in a periodic cell of 10.07 by 10.07 Å at 120° (0.88 nm²) that is 25 Å high.", "dft": "Plane-wave PAW DFT in our DFT code, with a cutoff of 510 eV (around which the plane waves fade out), a 4×4 mesh of k-points shifted from Γ by 0.5 and 0.5 of a step, Gaussian smearing of 0.2 eV and a dipole correction. Each gas is one molecule in a box, at the same cutoff. Structures were converged on r²SCAN+rVV10's own forces, to 0.03 eV/Å unless a doubt says otherwise, by our optimiser, in which a learned potential only chooses the next point. Each energy is then a single point with a search for lower electronic states, magnetic ones included. The values in rev-vdW-DF2 and RPBE are such single points on r²SCAN+rVV10's structures, and not those methods' own minima or saddles. RPBE has no dispersion term, so can put a state that dispersion binds, as it does a large adsorbed molecule, far too high.", "search": "Paths were searched with the potential PET-MAD (PET-MAD-S 1.6, learned from r²SCAN without spin), with D3(BJ) added. From 2 choices of reacting atoms it relaxed 224 poses with the bonds half made, tried to climb from 32 of them to saddles, and drove the bonds from 20 other starts, and found 42 paths, repeats included. The choices were of these sorts: over one Cu atom; with the molecule's H brought to a Cu atom bonded to nine Cu, and its S to a Cu atom bonded to nine Cu. A second learned potential made 172 further searches for saddles and relaxed 200 poses of the adsorbed gas. The path that is given began as the second potential's proposal. 10 of the lowest paths were then tried in DFT. The record gives one that runs downhill from the gas if there is one, and otherwise the lowest, preferring those without side reactions. Each saddle has a negative curvature in DFT, and was followed down on both sides. A lower path, or another reaction altogether, may exist. Any barrier between the gas and the path's start wasn't searched for in DFT.", "zero_point_terms": "They are harmonic, from the vibrations of 11 atoms at and around the reacting bonds, with all the others held. Each is for r²SCAN+rVV10's own states, and needn't suit a method whose value is between others.", "warnings": "The optimiser's points go through the program's interface for dynamics, which can warn of a trajectory's energy whenever the search jumps to an unrelated structure. A real change of electronic state at a given structure shows against its single point, and is then listed as a doubt."}, "known_errors": ["This sort of step missed our check against measurements. Against 10 barriers from the gas to the dissociation of H₂, CH₄ and NH₃ on elemental metals, derived from experiments, r²SCAN+rVV10 was off by 0.34 eV on average (55% of their mean size), and too low in 9. Of 24 differences over 0.3 eV between those cases, r²SCAN+rVV10 had the right sign in 24, and was off by 0.26 eV (35%) on average. Most of the references are for a rigid face, where ours relaxes. That of H₂ on Ru is on the way in from the gas, where ours is a later saddle. No precursor was checked.", "In 97 random steps of this kind, searched with one potential, a second search with twice the tries found a path more than 0.1 eV lower, or one with no barrier, in 16, where barriers averaged 0.9 eV. Three slower ones hadn't ended, and neither search can find a mechanism that wasn't among its routes.", "On our structures, mostly of non-metals, VASP's single points repeated 133 of r²SCAN+rVV10's barriers to 0.008 eV on average (1% of their mean size), and 159 reaction energies to 0.012 eV (1%). A finer k-mesh moved such values by under 0.01 eV on average (under 1%), and by 0.17 eV at most.", "Energies are electronic ones, extrapolated to no smearing, with no zero-point, thermal or entropy terms and no spin–orbit coupling. They hold for this slab and coverage, and the slab's size wasn't varied for this case."], "reacting_bonds": {"site_and_mechanism": "with the molecule's H brought to a Cu atom bonded to nine Cu, and its S to a Cu atom bonded to nine Cu", "bonds_to_break": ["H73–S67"], "pairs_that_the_search_drew_together": ["H73–Cu60", "S67–Cu59"]}, "outcome": "One saddle was found on the path.", "values": [{"quantity": "barrier", "definition": "The energy of the saddle less that of the path's start.", "eV": {"r²SCAN+rVV10": 0.37, "rev-vdW-DF2": 0.44, "RPBE": 0.58}, "agreement": "The slab's 2 methods with dispersion span 0.07 eV, or 19% of r²SCAN+rVV10's value.", "zero_point_term_to_add_eV": {"r²SCAN+rVV10": -0.14}}, {"quantity": "saddle's energy from the gas", "definition": "The energy of the saddle less that of the reactants apart. It's negative where the saddle lies below the gas's level.", "eV": {"r²SCAN+rVV10": -0.55, "rev-vdW-DF2": -0.29, "RPBE": 0.64}, "agreement": "The slab's 2 methods with dispersion agree on the sign, and span 0.26 eV, or 47% of r²SCAN+rVV10's value. RPBE, without dispersion, has the opposite sign to r²SCAN+rVV10.", "zero_point_term_to_add_eV": {"r²SCAN+rVV10": -0.12}}, {"quantity": "reverse barrier", "definition": "The energy of the saddle less that of the path's end.", "eV": {"r²SCAN+rVV10": 1.02, "rev-vdW-DF2": 0.86, "RPBE": 0.85}, "agreement": "The slab's 2 methods with dispersion span 0.16 eV, or 16% of r²SCAN+rVV10's value.", "zero_point_term_to_add_eV": {"r²SCAN+rVV10": -0.09}}, {"quantity": "largest rise", "definition": "Each method's own largest rise from one state to a later one, between the reactants and the products, among the states that it calculated. In r²SCAN+rVV10 it's from the path's start to the saddle.", "eV": {"r²SCAN+rVV10": 0.37, "rev-vdW-DF2": 0.44, "RPBE": 0.64}, "agreement": "The slab's 2 methods with dispersion span 0.07 eV, or 19% of r²SCAN+rVV10's value.", "zero_point_term_to_add_eV": {"r²SCAN+rVV10": -0.14}}, {"quantity": "adsorption energy", "definition": "The energy of the path's start less that of the reactants apart. It's negative where the gas binds, before it reacts. Only places near the reacting sites were searched.", "eV": {"r²SCAN+rVV10": -0.92, "rev-vdW-DF2": -0.73, "RPBE": 0.06}, "agreement": "The slab's 2 methods with dispersion agree on the sign, and span 0.19 eV, or 21% of r²SCAN+rVV10's value. RPBE, without dispersion, has the opposite sign to r²SCAN+rVV10.", "zero_point_term_to_add_eV": {"r²SCAN+rVV10": 0.03}}, {"quantity": "reaction energy", "definition": "The energy of the path's end less that of the reactants apart. It's negative where the step releases energy. The product is the minimum in which this path ends, and may not be the lowest.", "eV": {"r²SCAN+rVV10": -1.58, "rev-vdW-DF2": -1.15, "RPBE": -0.21}, "agreement": "The slab's 2 methods with dispersion agree on the sign, and span 0.43 eV, or 27% of r²SCAN+rVV10's value. RPBE, without dispersion, has the same sign as r²SCAN+rVV10.", "zero_point_term_to_add_eV": {"r²SCAN+rVV10": -0.03}}, {"quantity": "reaction energy to the lowest product found", "definition": "The same equation's energy, to the lowest product of a separate search over sites and conformers, which a learned potential proposed and DFT relaxed. No path to that product was calculated. This case's series take this value. Its route or site, before it relaxed: over one Cu atom. In it S67 is bonded to C66, Cu61 and Cu57; H73 is bonded to Cu59, Cu60 and Cu55.", "eV": {"r²SCAN+rVV10": -1.72, "rev-vdW-DF2": -1.28, "RPBE": -0.33}, "agreement": "The slab's 2 methods with dispersion agree on the sign, and span 0.44 eV, or 26% of r²SCAN+rVV10's value. RPBE, without dispersion, has the same sign as r²SCAN+rVV10."}], "rate_constants": {"about": "log₁₀ of rates in s⁻¹ over one saddle at one site, by harmonic transition-state theory. Each takes its method's energies, and r²SCAN+rVV10's quantum vibrations of the atoms that the zero-point terms cover, with those under 50 cm⁻¹ raised to that. The spread is that of the methods with dispersion. It isn't the whole error, since tunnelling, other paths, anharmonic motion and the other atoms' entropy are left out. None is given where a barrier is too low for the theory, or from a molecule that the method binds by under 3kT. They haven't been checked against measurements, and aren't rates of growth or etching.", "tables": [{"of": "From the gas over the saddle. It's for a free site and an ideal gas at 1 Torr, and holds while adsorbed molecules mostly desorb again. None is given where they would mostly fill the site.", "rates": [{"celsius": 300, "log10_per_second": {"r²SCAN+rVV10": null, "rev-vdW-DF2": 4.7, "RPBE": -3.5}}, {"celsius": 400, "log10_per_second": {"r²SCAN+rVV10": null, "rev-vdW-DF2": 4.3, "RPBE": -2.7}}]}, {"of": "From the path's start over the saddle. The molecule can desorb instead, so this doesn't rank gases by how readily they react.", "rates": [{"celsius": 100, "log10_per_second": {"r²SCAN+rVV10": 9.4, "rev-vdW-DF2": 8.4, "RPBE": null}, "spread_in_decades": 1.0}, {"celsius": 200, "log10_per_second": {"r²SCAN+rVV10": 10.1, "rev-vdW-DF2": 9.4, "RPBE": null}, "spread_in_decades": 0.7}, {"celsius": 300, "log10_per_second": {"r²SCAN+rVV10": 10.6, "rev-vdW-DF2": 10.0, "RPBE": null}, "spread_in_decades": 0.6}, {"celsius": 400, "log10_per_second": {"r²SCAN+rVV10": 11.0, "rev-vdW-DF2": 10.4, "RPBE": null}, "spread_in_decades": 0.6}]}, {"of": "Backwards from the path's end over the saddle.", "rates": [{"celsius": 100, "log10_per_second": {"r²SCAN+rVV10": 0.4, "rev-vdW-DF2": 2.7, "RPBE": 2.8}, "spread_in_decades": 2.3}, {"celsius": 200, "log10_per_second": {"r²SCAN+rVV10": 3.2, "rev-vdW-DF2": 5.0, "RPBE": 5.0}, "spread_in_decades": 1.8}, {"celsius": 300, "log10_per_second": {"r²SCAN+rVV10": 5.0, "rev-vdW-DF2": 6.5, "RPBE": 6.5}, "spread_in_decades": 1.5}, {"celsius": 400, "log10_per_second": {"r²SCAN+rVV10": 6.3, "rev-vdW-DF2": 7.6, "RPBE": 7.6}, "spread_in_decades": 1.3}]}]}, "states": {"about": "All of these are r²SCAN+rVV10's, unless a key names another method. An atom's number is its place in the cell, and a bonded neighbour is any atom within about 1.3 times the sum of the covalent radii, which at a saddle can be a mere contact. Energies count from the surface before the step, with any arriving gas far away. An imaginary wavenumber is from DFT's curvature along a direction that the optimiser's model gave, so its size is a lower limit. Where a molecule has no bound empty level, its LUMO is a state of its box. A d band's centre is taken from 10 eV below the Fermi level to 5 eV above. The dipole is the whole cell's, and is positive where its positive end is on top.", "in_order": [{"state": "the surface before the step", "is": "a minimum", "bonded_neighbours_Å": {"Cu59": "9 Cu at 2.50 to 2.52", "Cu60": "9 Cu at 2.50 to 2.52"}, "bader_charges_e": {"Cu59": -0.03, "Cu60": -0.03}, "work_function_eV": 4.93, "d_band_centres_from_the_fermi_level_eV": {"Cu59": -2.64, "Cu60": -2.64}, "dipole_e_Å": 0.0}, {"state": "the arriving gas", "is": "a molecule of C₂H₆S", "lengths_Å": {"H73–S67": 1.34}, "bonded_neighbours_Å": {"S67": "H73 1.34, C66 1.82", "H73": "S67 1.34"}, "bader_charges_e": {"S67": 0.0, "H73": -0.06}, "homo_lumo_gap_eV": {"r²SCAN+rVV10": 5.41}}, {"state": "the path's start", "is": "a minimum", "energy_eV": -0.92, "lengths_Å": {"H73–S67": 1.35, "H73–Cu60": 2.78, "S67–Cu59": 2.34}, "bonded_neighbours_Å": {"Cu59": "S67 2.34, 9 Cu at 2.54 to 2.59", "Cu60": "9 Cu at 2.48 to 2.55", "S67": "H73 1.35, C66 1.84, Cu59 2.34", "H73": "S67 1.35"}, "bader_charges_e": {"Cu59": 0.09, "Cu60": -0.04, "S67": -0.01, "H73": 0.0, "sum over the atoms from the gas": 0.08}, "work_function_eV": 3.86, "dipole_e_Å": 0.52}, {"state": "the saddle", "is": "a saddle", "energy_eV": -0.55, "lengths_Å": {"H73–S67": 1.67, "H73–Cu60": 1.8, "S67–Cu59": 2.3}, "imaginary_wavenumber_per_cm": 910, "bonded_neighbours_Å": {"Cu59": "S67 2.30, 9 Cu at 2.50 to 2.62", "Cu60": "H73 1.80, 9 Cu at 2.48 to 2.62, S67 2.59", "S67": "H73 1.67, C66 1.85, Cu59 2.30, Cu60 2.59", "H73": "S67 1.67, Cu60 1.80"}, "bader_charges_e": {"Cu59": 0.1, "Cu60": 0.07, "S67": -0.25, "H73": -0.04, "sum over the atoms from the gas": -0.21}, "work_function_eV": 4.12, "dipole_e_Å": 0.4}, {"state": "the path's end", "is": "a minimum", "energy_eV": -1.58, "lengths_Å": {"H73–S67": 2.95, "H73–Cu60": 1.78, "S67–Cu59": 2.23}, "bonded_neighbours_Å": {"Cu59": "S67 2.23, 9 Cu at 2.47 to 2.66", "Cu60": "H73 1.78, S67 2.31, 9 Cu at 2.52 to 2.66", "S67": "C66 1.86, Cu59 2.23, Cu60 2.31, Cu64 2.37", "H73": "Cu56 1.64, Cu55 1.73, Cu60 1.78"}, "bader_charges_e": {"Cu59": 0.12, "Cu60": 0.22, "S67": -0.47, "H73": -0.3, "sum over the atoms from the gas": -0.66}, "work_function_eV": 4.18, "dipole_e_Å": 0.37, "other_bonds_since_the_reactants": "Cu55–H73, Cu56–H73, Cu60–S67 and Cu64–S67 formed"}]}, "structures": {"about": "Positions in Å of the reacting groups and the atoms that hold them, with the vacuum along +z. The slab is periodic in its plane, so two bonded atoms may be printed a cell apart. The minima and saddles are r²SCAN+rVV10's.", "the path's start": "Cu55 5.00 1.45 12.11; Cu56 3.76 3.64 12.13; Cu59 7.54 1.46 12.27; Cu60 6.27 3.66 12.11; Cu64 8.81 3.67 12.12; C65 7.27 -0.77 15.64; C66 6.51 0.52 15.43; S67 7.60 1.74 14.59; H68 6.62 -1.52 16.08; H69 7.63 -1.18 14.68; H70 8.13 -0.62 16.29; H71 5.63 0.37 14.80; H72 6.21 0.97 16.37; H73 6.78 2.81 14.70", "the saddle": "Cu55 4.99 1.45 12.12; Cu56 3.76 3.64 12.18; Cu59 7.56 1.42 12.25; Cu60 6.27 3.69 12.14; Cu64 8.82 3.66 12.12; C65 6.50 -0.22 15.55; C66 5.68 1.00 15.21; S67 6.68 2.21 14.22; H68 5.90 -0.90 16.17; H69 6.79 -0.76 14.64; H70 7.41 0.04 16.09; H71 4.79 0.75 14.63; H72 5.37 1.56 16.10; H73 5.34 2.82 13.41", "the path's end": "Cu55 4.97 1.44 12.16; Cu56 3.73 3.65 12.16; Cu59 7.56 1.38 12.17; Cu60 6.25 3.64 12.34; Cu64 8.86 3.70 12.15; C65 7.29 0.64 15.75; C66 6.72 1.98 15.36; S67 7.65 2.73 13.94; H68 6.73 0.24 16.60; H69 7.21 -0.07 14.93; H70 8.34 0.72 16.03; H71 5.68 1.91 15.03; H72 6.79 2.72 16.16; H73 4.83 2.88 13.11"}, "run_times": ["search for the step's paths with the learned potential PET-MAD and D3(BJ) (73 atoms): 1,989 s on 16 vCPUs (AMD EPYC).", "first guesses at the step's saddles with the learned potential PET-MAD and D3(BJ) (73 atoms): 303 s on 16 vCPUs (AMD EPYC).", "searches for saddles and their ends with a learned potential, and not DFT, 3 runs (73 atoms): 21 to 93 s each on one shared H100.", "turning groups about their bonds, with no energies: 1 s on 4 vCPUs (AMD EPYC).", "relaxations with a learned potential, and not DFT, 2 runs (73 atoms): 28 to 40 s each on one shared H100.", "checks of the proposed structures with the learned potential PET-MAD and D3(BJ), 2 runs (73 atoms): 23 to 51 s each on 8 vCPUs (Intel Xeon).", "r²SCAN+rVV10 relaxation in our DFT code, with the learned potential PET-MAD choosing the steps, 9 runs (64 to 73 atoms): 72 to 465 s each on 16 vCPUs (AMD EPYC).", "r²SCAN+rVV10 single point in our DFT code, with a search for lower electronic states, 12 runs (64 to 73 atoms): 537 to 1,431 s each on 16 vCPUs (AMD EPYC, Intel Xeon).", "r²SCAN+rVV10 relaxation of a molecule in our DFT code, with the learned potential PET-MAD choosing the steps (9 atoms): 20 s on 8 vCPUs (AMD EPYC).", "r²SCAN+rVV10 single point of a molecule in our DFT code, with a search for lower electronic states (9 atoms): 21 s on 8 vCPUs (AMD EPYC).", "r²SCAN+rVV10 search for saddles and their ends in our DFT code, with the learned potential PET-MAD choosing the steps (73 atoms): 5,714 s on 16 vCPUs (Intel Xeon).", "search for the lowest product with the learned potential PET-MAD and D3(BJ) (73 atoms): 474 s on 16 vCPUs (AMD EPYC).", "rev-vdW-DF2 single point in our DFT code, with a search for lower electronic states, 2 runs (64 to 73 atoms): 382 to 439 s each on 16 vCPUs (AMD EPYC).", "RPBE single point in our DFT code, with a search for lower electronic states, 2 runs (64 to 73 atoms): 287 to 733 s each on 16 vCPUs (AMD EPYC, Intel Xeon).", "rev-vdW-DF2 single point of a molecule in our DFT code, with a search for lower electronic states (9 atoms): 31 s on 8 vCPUs (AMD EPYC).", "RPBE single point of a molecule in our DFT code, with a search for lower electronic states (9 atoms): 16 s on 8 vCPUs (AMD EPYC).", "rev-vdW-DF2 single points on 3 structures in our DFT code, with a search for lower electronic states (73 atoms): 1,350 s on 16 vCPUs (AMD EPYC).", "RPBE single points on 3 structures in our DFT code, with a search for lower electronic states (73 atoms): 2,149 s on 16 vCPUs (Intel Xeon).", "r²SCAN+rVV10 force constants by finite differences in our DFT code, 4 runs (64 to 73 atoms): 426 to 4,135 s each on 16 vCPUs (AMD EPYC, Intel Xeon).", "r²SCAN+rVV10 force constants by finite differences in our DFT code (9 atoms): 273 s on 8 vCPUs (AMD EPYC)."]}